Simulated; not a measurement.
{"formula": "SrMg2N2", "space_group": "P-3m1", "property": "quasiparticle band gap", "method": {"name": "G₀W₀ from r²SCAN, without phonons or spin–orbit coupling, but for the values that name the coupling", "program": "dft", "known_error": "In our tests on 44 semiconductors without heavy atoms, none an oxide, G₀W₀ from r²SCAN missed the measured band gap by 0.15 eV on average, and was more often too wide."}, "notes": ["For the gap with spin–orbit coupling, each band edge is moved as the coupling moves it in r²SCAN.", "Excitons absorb light below this gap: by some tens of meV in a covalent semiconductor, by up to several tenths of an eV in an oxide, and by 1 to 4 eV where molecular ions or separate groups, such as NO₂⁻ or VO₄³⁻, hold them.", "The DFT code gives the quasiparticle levels, and our own scripts extrapolate them in plane waves and k-points and interpolate them onto a denser mesh of k-points.", "Coordinates of k are in the reciprocal axes of the conventional cell."], "caution": "Some of these results are doubtful; see the notes after them.", "structure": {"cell": {"a": 3.612, "c": 6.346}, "sites": [["Sr", "1a", 0, 0, 0], ["Mg", "2d", "1/3", "2/3", 0.3694], ["N", "2d", "1/3", "2/3", 0.7195]], "relaxed_in": "r²SCAN", "starting_structure": "a calculated one from the Materials Project"}, "values": {"band_gap_eV": 3.36, "gap_type": "direct, or nearly so", "valence_top_at": "Γ", "conduction_bottom_at": "Γ", "least_direct_gap_eV": 3.36, "numerical_error_eV": 0.07, "quasiparticle_weight_at_valence_top": 0.75, "quasiparticle_weight_at_conduction_bottom": 0.81, "gap_between_the_same_states_in_r²SCAN_eV": 2.42, "gap_between_the_same_states_with_bare_exchange_eV": 9.3, "band_gap_with_spin_orbit_eV": 3.35, "least_direct_gap_with_spin_orbit_eV": 3.35}, "ground_state": {"method": "r²SCAN", "program": "dft", "energy_above_hull_meV_per_atom": 0, "band_gap_eV": 2.42, "magnetic_order": "none"}, "notes_on_the_results": {"notes": ["Other k-points, in another valley or along a flat band, lie so near an edge in energy that whether the gap is direct is too close to tell. Taken at face value, the valence band is 0.04 eV lower at a point near k = (0.11, 0, 0.22) than at Γ.", "On 144 k-points, with the screening and the empty bands cut off at 100 eV, G₀W₀'s gap is an unconverged 2.96 eV. Extrapolating the mesh, from 64 and 144 points, changes that by +0.05 eV. Extrapolating the basis, by runs with harder PAW files and cutoffs of up to 400 eV on a coarser mesh, and by a remainder that is fitted to higher cutoffs in small cells, changes it by +0.34 eV. The numerical error is about ±0.07 eV, mostly from the basis.", "Spin–orbit coupling changes r²SCAN's gap by under 0.02 eV."]}, "run_times": {"this_property": ["G₀W₀@r²SCAN quasiparticle energies with their ground state, 6 runs (5 atoms): from 8 s (9 k-points, 183 bands, 100 eV screening cutoff) to 32 s (9 k-points, 1,322 bands, 400 eV screening cutoff) on 4 vCPUs (Intel Xeon), summing to 1.7 min.", "r²SCAN single point with band energies (5 atoms, 196 k-points, bands at 28 k-points): 4 s on 4 vCPUs (Intel Xeon 6975P-C).", "r²SCAN+SOC single point with band energies (5 atoms, 196 k-points, with a search for the band edges over many further k-points): 5 s on 16 vCPUs (AMD EPYC).", "Together these used 8.5 vCPU-minutes."]}}